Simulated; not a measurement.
{"formula": "BaAs2", "space_group": "P2_1/c", "property": "relaxed structure and formation energy", "method": {"name": "r²SCAN+rVV10", "program": "dft"}, "notes": ["A learned potential took the relaxation's first steps, and DFT finished it. No distortion of lower symmetry was looked for, except any that an order of spins or orbitals brings, so the crystal may be unstable against one.", "The hull is built from a list of measured and predicted phases of these elements, in the same method. Most of those were relaxed by a learned potential and then loosely by DFT, which in a few left the potential's cell as it was.", "A label such as Ba1 counts that element's sites, in the structure's order.", "The formation energy is relative to bcc Ba and grey As."], "caution": "Some of these results are doubtful; see the notes after them.", "structure": {"cell": {"a": 6.603, "b": 12.655, "c": 8.099, "beta": 127.42}, "sites": [["Ba", "2a", 0, 0, 0], ["Ba", "4e", 0.2779, 0.1679, 0.6729], ["As", "4e", 0.1598, 0.7011, 0.3409], ["As", "4e", 0.3217, 0.6195, 0.9584], ["As", "4e", 0.4427, 0.5959, 0.3134]], "relaxed_in": "r²SCAN+rVV10", "before_relaxation": {"source": "a guess, made by putting other elements into another crystal's structure, and relaxing or resizing it with learned potentials", "space_group": "P2_1/c", "cell": {"a": 6.7, "b": 12.863, "c": 8.161, "beta": 127.43}, "sites": [["Ba", "2a", 0, 0, 0], ["Ba", "4e", 0.2758, 0.1672, 0.6841], ["As", "4e", 0.1625, 0.6921, 0.3351], ["As", "4e", 0.3106, 0.6294, 0.9381], ["As", "4e", 0.4385, 0.5979, 0.2909]]}}, "values": {"formation_energy_eV_per_atom": -0.988, "energy_above_hull_meV_per_atom": 1, "cohesive_energy_eV_per_atom": 3.77, "band_gap_eV": 0.61, "gap_is_direct": false, "least_direct_gap_eV": 0.7, "density_g_per_cm3": 5.32, "volume_Å3_per_atom": 29.86, "magnetic_order": "none", "dimensions_of_bonding": 3, "is_polar": false, "nearest_neighbours_Å": {"As–As": 2.41, "Ba–As": 3.25}, "neighbours": {"Ba1": "6 As (2 at 3.25, 2 at 3.30 and 2 at 3.32 Å) [BaAs₆ octahedron, angles 83 to 97°; 4 more As at 4.20 to 4.21 Å]", "Ba2": "9 As at 3.27 to 3.68 Å [3 more As at 4.03 to 4.13 Å]", "As1": "2 As at 2.41 and 2.44 Å (112° apart) and 4 Ba at 3.27 to 3.42 Å", "As2": "2 As at 2.44 and 2.49 Å (109° apart) and 4 Ba at 3.32 to 3.68 Å", "As3": "2 As at 2.41 and 2.49 Å (108° apart) and 4 Ba (1 at 3.25, 2 at 3.48 and 1 at 3.49 Å)"}, "lowest_mixture_of_other_formulas": [{"formula": "BaAs3", "space_group": "C2/m", "share_of_atoms": 0.533, "formation_energy_eV_per_atom": -0.795, "structure_is_from": "the Materials Project"}, {"formula": "Ba3As4", "space_group": "Fdd2", "share_of_atoms": 0.467, "formation_energy_eV_per_atom": -1.213, "structure_is_by_analogy": true}], "energy_above_that_mixture_meV_per_atom": 1}, "measured": ["Measured on BaAs2 (Pc): volume 28.99 Å³/atom (diffraction)."], "notes_on_the_results": {"notes": ["With a gap as narrow as this crystal's, r²SCAN+rVV10 can put the wrong valley lowest, as it does in Ge.", "Through its 6 As, Ba1 shares faces with 2 Ba, edges with 4 Ba, and corners with 4 Ba (Ba–As–Ba 99 to 154°). Through its 9 As, Ba2 shares faces with 3 Ba, edges with 5 Ba, and corners with 8 Ba.", "Another structure of this formula, a measured one (COD 1536732) in space group Pc, lies 4 meV per atom below the crystal, which counts as a tie, and has nearly the same volume.", "No moments survive from a start with parallel spins.", "The band gap is indirect, from a point near k = (0.22, 0, 0.15) to Γ. The least direct gap lies at Γ. Here k is in the reciprocal axes of the conventional cell.", "At its size, the gap in r²SCAN+rVV10 is typically 20 to 40% too narrow, by our tests, and can be under half the real one."], "on_the_method": {"known_error": "On compounds with a large volume per atom in our tests, it missed measured formation enthalpies by 0.06 eV per atom and volumes by 1.7% on average. Its competing phases and elements may have used any of our builds. Put on one zero, their energies agreed within 0.13 meV per atom in nine of ten, but about one magnetic run in fifty ended in another state."}}, "run_times": {"relaxation_and_ground_state": ["The learned potential PET-MAD, first guess at the structure, which DFT may not use (18 atoms): 10 s on 4 vCPUs (AMD EPYC).", "r²SCAN+rVV10 single point, 2 runs (18 atoms): 12 s (18 k-points, spin-polarised) and 14 s (80 k-points) on 16 vCPUs (AMD EPYC).", "r²SCAN+rVV10 relaxation (18 atoms, 40 k-points, 7 steps): 20 s on 16 vCPUs (AMD EPYC).", "r²SCAN+rVV10 single point with band energies, 2 runs (18 atoms, 48 k-points): 13 s (bands at 15 k-points) and 29 s (bands at 108 k-points) on 16 vCPUs (AMD EPYC).", "Together these used 24 vCPU-minutes."]}}